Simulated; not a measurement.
{"formula": "TiNbNi", "space_group": "Fddd", "property": "magnetic ground state among collinear orders", "method": {"name": "r²SCAN", "program": "dft", "known_error": "On metals with no moment on V to Ni or in an f shell in our tests, it told rightly whether a magnet has a net moment or is an antiferromagnet in 4 of 7, gave moments to 7 of 18 that have no magnetic order, and made weak magnets' moments several times too large. Its competing phases and elements may have used any of our builds. Put on one zero, their energies agreed within 0.13 meV per atom in nine of ten, but about one magnetic run in fifty ended in another state."}, "notes": ["The moments are spins alone, and a site's is that within a sphere whose radius is about 0.4 of its atom's shortest bond."], "caution": "Some of these results are doubtful; see the notes after them.", "structure": {"origin_choice": 2, "cell": {"a": 4.757, "b": 8.422, "c": 18.104}, "sites": [["Ti", "16g", 0.125, 0.125, 0.0469], ["Nb", "16f", 0.125, 0.4531, 0.125], ["Ni", "16g", 0.125, 0.125, 0.5008]], "relaxed_in": "r²SCAN", "starting_structure": "a calculated one from the Alexandria database"}, "values": {"magnetic_order": "ferromagnetic", "kind_of_order_is_decided_in_this_method": false, "net_moment_μB_per_formula_unit": 0.21, "magnetisation_T": 0.053, "site_moments_μB": {"Ti": 0.22, "Nb": -0.07, "Ni": -0.04}, "spin_polarisation_at_fermi_level_percent": -15, "list_of_orders": [{"order": "parallel spins", "energy_meV_per_magnetic_atom": 0}, {"order": "no moments", "energy_meV_per_magnetic_atom": 3.9}]}, "ground_state": {"method": "r²SCAN", "program": "dft", "energy_above_hull_meV_per_atom": 32}, "notes_on_the_results": {"notes": ["By their coarse meshes of k-points, the list's energies can be several meV off.", "The polarisation is averaged over about 0.1 eV, and is negative since it favours the minority spin.", "Another structure of this formula, one from Alexandria in space group Fmmm, lies 10 meV per atom below the crystal.", "The magnetic order is undecided, since the lowest states are too close to rank with confidence. The values are for one of them. DFT often gives a metal weak moments that the real one lacks, so this one's may not be real.", "No state is clearly lower than this one, of those found from ten collinear starts. The list's distances and energies, per Ti, are from rougher runs with fewer k-points, on the structure relaxed from parallel spins. With the two compared states relaxed and with the full k-points, the best other state lies 2.8 meV per Ti higher. One rougher run, whose opposed spins are slight within the atomic spheres, ended 2.5 meV per Ti above parallel spins, and isn't counted among the other states."]}}